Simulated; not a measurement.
{"formula": "Ca2(HF)2(AsF6)(HF2)2F", "space_group": "P4_322", "property": "effective masses", "method": {"name": "r²SCAN without spin–orbit coupling or phonons, as the bare bands' conductivity masses, averaged over each edge's carriers at 300 K", "program": "The DFT code and BoltzTraP2 26.3.1", "known_error": "We have no test on bands as narrow as its holes', whose masses depend strongly on the functional, and whose real carriers often hop as small polarons, while in our tests the electrons' masses of 12 semiconductors were 8% off HSE06's."}, "notes": ["A carrier's mass is the harmonic mean over directions.", "The distance to the next band is the least at one k-point, among the states within 0.1 eV of the edge.", "A density-of-states mass gives the effective density of states at 300 K, and can lie under the conductivity mass where a band isn't parabolic.", "Values are capped at 50 mₑ. A heavier mass is only rough, and the interpolation's noise can make it far too light.", "The remaining notes are on the crystal's structure and ground state.", "The gap of a halide in r²SCAN is typically 25 to 35% too narrow, by our tests."], "values": {"electron_mass_mₑ": 1.4, "electron_masses_by_direction_mₑ": {"in the ab plane": 1.4, "along c": 1.4}, "electron_density_of_states_mass_mₑ": 1.3, "effective_density_of_conduction_states_at_300_K_per_cm3": 3.9e+19, "conduction_bottom_at": "Γ", "distance_to_the_next_conduction_band_eV": 0.0, "hole_mass_mₑ": 26, "hole_masses_by_direction_mₑ": {"in the ab plane": "over 50", "along c": 10}, "hole_density_of_states_mass_mₑ": 15, "effective_density_of_valence_states_at_300_K_per_cm3": 1.4e+21, "valence_top_at": "Γ", "distance_to_the_next_valence_band_eV": 0.0}, "structure": {"cell": {"a": 7.151, "c": 17.485}, "sites": [["Ca", "8d", 0.259, 0.2719, 0.4634], ["As", "4a", 0, 0.2207, 0], ["H", "8d", 0.1101, 0.3677, 0.6268], ["H", "8d", 0.3842, 0.462, 0.3098], ["F", "4b", 0.5, 0.5137, 0], ["F", "8d", 0.0479, 0.1692, 0.2378], ["F", "8d", 0.0491, 0.2211, 0.9031], ["F", "8d", 0.0558, 0.2949, 0.5714], ["F", "8d", 0.1679, 0.3912, 0.0153], ["F", "8d", 0.1687, 0.4367, 0.6784], ["F", "8d", 0.2923, 0.437, 0.3504]], "relaxed_in": "r²SCAN", "starting_structure": "a measured one from the Crystallography Open Database"}, "ground_state": {"method": "r²SCAN", "program": "dft", "energy_above_hull_meV_per_atom": 0, "magnetic_order": "none"}, "notes_on_the_results": {"notes": ["Holes, whose edge lies at Γ: 120 mₑ in the ab plane and 10.3 along c, with a harmonic mean of 26.4. Their density-of-states mass, with all bands and valleys, is 14.5 mₑ. At the edge's own wavevector, the next band lies 0.08 eV lower. Among the states within 0.1 eV of the edge, that vertical distance falls to zero."]}, "run_times": {"this_property": ["r²SCAN single point with band energies, 6 runs (80 atoms, 16 k-points): from 19 s (bands at 15 k-points) to 6.3 min (bands at 320 k-points) on 16 vCPUs, summing to 18 min.", "BoltzTraP2, band interpolation and Boltzmann transport (80 atoms, 34 bands, 195 irreducible k-points): 10 s on 4 vCPUs (AMD EPYC).", "Together these used 4.7 vCPU-hours."]}}